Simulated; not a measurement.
{"formula": "BaCd2As2", "space_group": "P-3m1", "property": "point defect", "of": {"defect": "In on Cd's site"}, "method": {"name": "HSE06 supercell at one k-point, with the atoms held where r²SCAN+rVV10 left them after a search in PBEsol, and corrected for its size", "program": "VASP 6.6.1, with our DFT code for the band gap and the permittivities, and pydefect 0.10.1 for the correction"}, "notes": ["Charges from +1 to −1 were calculated, in a supercell of 50 atoms whose images lie 11.0 Å apart. There, at one mean-value k-point, away from Γ, VASP relaxed ten defect structures with PBEsol, and then, with r²SCAN+rVV10, the best at each charge that the defect held. A relaxation stops, often at its first step in the second functional, once it is predicted to gain under 4 meV more in the first or 8 meV in the second, and that gain is counted. One that runs out of steps may have up to 50 meV left. The size correction (after Kumagai and Oba) uses a static permittivity of 19 to 23 by axis.", "Only the nearest neighbours are listed, so longer bonds may be left out.", "A shallow level's depth isn't the hybrid's own, since the model takes its mass and permittivity from the study in r²SCAN."], "caution": "Some of these results are doubtful; see the notes after them.", "values": {"host_band_gap_eV": 0.98, "stable_charges": [1, 0], "transition_levels": [{"charges": "+1/0", "above_valence_band_eV": 0.98, "below_conduction_band_eV": 0.0, "kind": "shallow donor"}]}, "structure": {"cell": {"a": 4.521, "c": 7.688}, "sites": [["Ba", "1a", 0, 0, 0], ["Cd", "2d", "1/3", "2/3", 0.3708], ["As", "2d", "1/3", "2/3", 0.7367]], "relaxed_in": "r²SCAN+rVV10", "starting_structure": "a calculated one from the Materials Project"}, "ground_state": {"method": "r²SCAN+rVV10", "program": "our DFT code", "energy_above_hull_meV_per_atom": 0, "magnetic_order": "none"}, "notes_on_the_results": {"notes": ["VASP then ran HSE06 on two of the defect's structures and on the perfect cell, with the atoms held. Those are the states that were stable in r²SCAN or might become so, and the hybrid hasn't tested any other charge. The valence-band top is the perfect cell's highest level, moved by r²SCAN's step from its k-point to the true top, and the gap of 1.0 eV is HSE06's by our DFT code.", "As the Fermi level rises through the gap, the defect's charge goes from +1 to 0. (+1/0) is shallow: no deeper state of its electron was found, and a hydrogen-like model with a calculated band mass of 0.12 free-electron masses binds it by under 0.01 eV. No negative state was found to be stable in the gap.", "Counting from the valence-band top, the study from r²SCAN+rVV10's energies, in the same gap, has (+1/0) shallow, under 0.01 eV from the conduction-band bottom by a hydrogen-like model.", "At a charge of +1, it has 4 As at 2.70 Å and 3 Cd at 3.35 Å, where Cd had 4 As at 2.74 to 2.81 Å and 3 Cd at 3.28 Å.", "In HSE06 some of the charge is in a band at a charge of 0, so that state is left out.", "At a charge of −1 the extra electrons spread widely from each of the search's usual starting structures that settled in PBEsol, whose conduction band lies too low. So four distorted starting structures were relaxed again at a k-point where that band lies 0.64 eV higher. None gave a settled structure with those electrons localised in the gap. A DX centre isn't ruled out.", "These further numbers aren't settled. A state at a charge of 0 isn't counted, since some of the charge is in a band. If it is counted, then by HSE06's own states, at +1 and 0, (+1/0) lies 0.02 eV inside the conduction band. The energy of so spread an electron depends on the cell. At its one k-point, the perfect crystal's lowest empty level lies 0.36 eV above the conduction-band bottom, and the electron gains up to 0.10 eV by exchange with itself.", "The remaining notes are on the crystal's structure and ground state.", "Learned potentials relaxed some other structures of this formula and put them higher, and DFT didn't calculate them, so one may still be lower.", "At its size, the gap in r²SCAN+rVV10 is typically 20 to 40% too narrow, by our tests, and can be under half the real one."], "on_the_method": {"known_error": "Twenty donors' levels were 0.13 eV from measured ones on average, but the eight deeper than 0.1 eV were 0.3 off and the worst 1.2."}}, "run_times": {"this_property": ["Our DFT code, r²SCAN single point, 2 runs (5 atoms): 4 s (75 k-points) and 6 s (320 k-points) on 4 vCPUs (AMD EPYC).", "Our DFT code, r²SCAN single point with band energies, 5 runs (5 atoms, 196 k-points): from 5 s (bands at 6 k-points) to 11 s (bands at 118 k-points) on 4 vCPUs (AMD EPYC), summing to 35 s.", "Our DFT code, HSE06 single point with band energies (5 atoms, 144 k-points, bands at 1 k-point): 22 s on 16 vCPUs (AMD EPYC).", "Our DFT code, r²SCAN single point with band energies (5 atoms, 196 k-points, bands at 4 k-points): 13 s on 4 vCPUs (Intel Xeon).", "Our DFT code, r²SCAN DFPT Γ-point phonons, permittivity and Born charges with their ground state (5 atoms, 320 k-points, 845-point k-mesh for the density and further k-points of its own for the field's response): 42 s on 16 vCPUs (AMD EPYC).", "pydefect, finite-size charge corrections, 10 runs: 2 to 3 s each on 4 vCPUs, summing to 25 s.", "Its runs, timed or not, include those on the perfect crystal, and the semilocal search for the defect's structures."]}}